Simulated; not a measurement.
{"formula": "Cu3NbSe4", "space_group": "P-43m", "property": "Pockels effect", "method": {"name": "r²SCAN perturbation theory for χ⁽²⁾, the Raman tensors, the Born charges and the vibrations at Γ, in a clamped cell at 0 K and at low optical frequency", "program": "The DFT code, with our own scripts for combining those by Veithen, Gonze and Ghosez's formula", "known_error": "In our tests on ten bulk crystals with gaps over 1.5 eV in r²SCAN, a main entry was typically 16% from the measured one and 0.6 to 1.3 times it, but three or four times off against films of AlN and GaN, and other entries were rougher."}, "notes": ["r is in Voigt's notation, with x, y and z along a, b and c. Symmetry gives the entries that aren't listed, and all change sign in the inverted crystal.", "Each largest value is over all polarisations of the light and directions of the field. The field's sense, which isn't given, is the one that makes r positive, and its parts' signs follow that.", "A field E changes the refractive index n by −n³rE/2.", "Copper's filled 3d levels lie too high in r²SCAN, which often makes the gap far too narrow, so the electrons' response may be several times too large.", "A direction in square brackets is a lattice vector's.", "The remaining notes are on the crystal's structure and ground state.", "r²SCAN puts Cu's and Ag's filled d levels too high, so such a compound's gap is typically 0.6 to 1.1 eV too narrow, and can close."], "values": {"largest_r_pm_per_V": 0.93, "largest_n3r_pm_per_V": 16.9, "largest_n3r_over_the_permittivity_along_the_field_pm_per_V": 2.35, "of_the_largest_r": {"light_polarised": "along [111]", "field": "along [111]", "electrons_part_pm_per_V": 1.06, "ions_part_pm_per_V": -0.14, "clamped_permittivity_along_the_field": 7.21, "vibrations_that_give_most": [{"frequency_cm-1": 134, "part_pm_per_V": -0.1, "kinetic_energy": "55% on Cu, 25% on Nb and 20% on Se"}, {"frequency_cm-1": 316, "part_pm_per_V": 0.06, "kinetic_energy": "55% on Nb and 39% on Se"}, {"frequency_cm-1": 143, "part_pm_per_V": -0.05, "kinetic_energy": "48% on Cu and 48% on Se"}]}, "r_pm_per_V": {"r41": 0.8}, "electrons_parts_pm_per_V": {"r41": 0.92}, "ions_parts_pm_per_V": {"r41": -0.12}, "refractive_index": 2.635}, "structure": {"cell": {"a": 5.663}, "sites": [["Cu", "3c", 0, 0.5, 0.5], ["Nb", "1b", 0.5, 0.5, 0.5], ["Se", "4e", 0.2505, 0.2505, 0.2505]], "relaxed_in": "r²SCAN", "starting_structure": "a calculated one from the Materials Project"}, "ground_state": {"method": "r²SCAN", "program": "dft", "energy_above_hull_meV_per_atom": 0, "magnetic_order": "none"}, "notes_on_the_results": {"notes": ["The electrons' response keeps r²SCAN's own gap, which is about 1.5 eV on its k-mesh, though a mesh can miss the band edges. The cell is clamped, as above its acoustic resonances, so the part that a piezoelectric strain adds is left out.", "The product n³r is largest for about the same light and field as r.", "The ratio of n³r to the clamped permittivity along the field is largest for about the same light and field as r."]}, "run_times": {"this_property": ["r²SCAN DFPT Raman tensors and χ⁽²⁾ with their ground state (8 atoms, 4×4×4 k-mesh, further k-points of its own for the field's response): 27 s on 16 vCPUs (AMD EPYC).", "r²SCAN DFPT Γ-point phonons, permittivity and Born charges with their ground state (8 atoms, 5×5×5 k-mesh, further k-points of its own for the field's response): 26 s on 16 vCPUs (AMD EPYC).", "Together these used 14 vCPU-minutes."]}}